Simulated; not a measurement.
{"formula": "K2Hf3OF12", "space_group": "R-3m", "property": "electric field gradients and quadrupole couplings", "method": {"name": "r²SCAN", "program": "dft", "known_error": "In our tests on 74 crystals, 83 quadrupole couplings of various elements lay typically 10% from the measured ones, and within 25% four times in five, though small ones can be far off."}, "notes": ["The gradients are for atoms at rest. Vzz is the tensor's principal value of largest size. A coupling is the size of eQVzz/h, for the isotope's tabulated quadrupole moment Q (Stone, IAEA, INDC(NDS)-0833, 2021). A site's number counts its element's sites in the structure's order.", "Spin–orbit coupling is left out, which can move the gradients at and beside Hf. In our tests it moved some heavy elements' by next to nothing, and Bi's in Bi₂Se₃ by over half.", "The remaining notes are on the crystal's structure and ground state.", "The gap of a halide in r²SCAN is typically 25 to 35% too narrow, by our tests."], "values": {"sites": {"K1": {"Vzz_1e21_V_per_m2": 3.92, "asymmetry": 0.0, "Vzz_axis": "along c", "isotope": "39K", "quadrupole_coupling_size_MHz": 5.71, "highest_NQR_line_MHz": 2.86}, "K2": {"Vzz_1e21_V_per_m2": 1.81, "asymmetry": 0.0, "Vzz_axis": "along c", "isotope": "39K", "quadrupole_coupling_size_MHz": 2.64, "highest_NQR_line_MHz": 1.32}, "K3": {"Vzz_1e21_V_per_m2": -1.07, "asymmetry": 0.0, "Vzz_axis": "along c", "isotope": "39K", "quadrupole_coupling_size_MHz": 1.56, "highest_NQR_line_MHz": 0.78}, "Hf": {"Vzz_1e21_V_per_m2": -18.2, "asymmetry": 0.62, "isotope": "177Hf", "quadrupole_coupling_size_MHz": 1480, "highest_NQR_line_MHz": 304}, "O": {"Vzz_1e21_V_per_m2": -0.147, "asymmetry": 0.0, "isotope": "17O", "quadrupole_coupling_size_MHz": 0.091, "highest_NQR_line_MHz": 0.027}, "F1": {"Vzz_1e21_V_per_m2": 6.56, "asymmetry": 0.35}, "F2": {"Vzz_1e21_V_per_m2": 9.18, "asymmetry": 0.36}, "F3": {"Vzz_1e21_V_per_m2": 4.65, "asymmetry": 0.64}, "F4": {"Vzz_1e21_V_per_m2": -6.16, "asymmetry": 0.75}}}, "structure": {"cell": {"a": 7.648, "c": 28.713}, "sites": [["K", "3a", 0, 0, 0], ["K", "3b", 0, 0, 0.5], ["K", "6c", 0, 0, 0.1378], ["Hf", "18h", 0.1513, 0.8487, 0.2711], ["O", "6c", 0, 0, 0.2862], ["F", "18f", 0.3493, 0, 0], ["F", "18h", 0.1118, 0.8882, 0.5921], ["F", "18h", 0.1445, 0.8555, 0.2023], ["F", "18h", 0.1619, 0.8381, 0.9233]], "relaxed_in": "r²SCAN", "starting_structure": "a measured one from the Crystallography Open Database"}, "ground_state": {"method": "r²SCAN", "program": "dft", "energy_above_hull_meV_per_atom": 0, "magnetic_order": "none"}, "run_times": {"this_property": ["r²SCAN single point with electric field gradients (36 atoms, 108 k-points): 9 s on 16 vCPUs (AMD EPYC)."]}}